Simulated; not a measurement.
{"formula": "K5TcO6", "space_group": "C2/m", "property": "refractive index and optical absorption", "method": {"name": "r²SCAN by independent particles, moved to HSE06's gap, without excitons, local fields, phonons or spin–orbit coupling", "program": "dft", "known_error": "In our tests on 54 crystals with direct gaps over 1.2 eV, it missed the refractive index measured below the gap by 3% on average, while Abbe numbers were about a quarter too high, and absorption near the edge was often only half the measured."}, "notes": ["The onsets share the error of HSE06's gap. In our tests on 25 oxides of early transition metals to which it gave 2 to 4 eV, HSE06 missed the measured gap, mostly an edge of absorption, by 0.4 eV on average, and was usually too wide.", "Coordinates of k are in the reciprocal axes of the conventional cell.", "The remaining notes are on the crystal's structure and ground state.", "The gap in r²SCAN is typically 20 to 30% too narrow, by our tests."], "structure": {"cell": {"a": 6.319, "b": 10.827, "c": 6.153, "beta": 110.63}, "sites": [["K", "2a", 0, 0, 0], ["K", "4g", 0, 0.3326, 0], ["K", "4h", 0, 0.1664, 0.5], ["Tc", "2d", 0, 0.5, 0.5], ["O", "4i", 0.319, 0, 0.6876], ["O", "8j", 0.1874, 0.376, 0.6927]], "relaxed_in": "r²SCAN", "starting_structure": "a calculated one from the Open Quantum Materials Database"}, "values": {"refractive_index_at_long_wavelengths": 2.05, "electronic_permittivity": 4.22, "refractive_index_at_589_nm": 2.22, "refractive_index_at_589_nm_by_polarisation": {"along b": 2.2, "at 16° from a": 2.21, "at 36° from c": 2.24}, "birefringence_at_long_wavelengths": 0.023, "birefringence_at_589_nm": 0.033, "abbe_number": 7.4, "onset_of_direct_absorption_at_1_per_μm_eV": 3.14, "onset_above_band_gap_eV": 0.26, "onset_of_direct_absorption_at_10_per_μm_eV": 3.46, "direct_absorption_at_589_nm_per_μm": 0, "efficiency_of_an_ideal_solar_cell_0.5_μm_thick_by_direct_absorption_percent": 3.2}, "ground_state": {"method": "r²SCAN", "program": "dft", "energy_above_hull_meV_per_atom": 0, "magnetic_order": "none"}, "notes_on_the_results": {"notes": ["Every transition is moved up by 0.93 eV, which makes the least direct gap 2.91 eV, as in HSE06. The band gap in HSE06 is 2.88 eV, and without phonons nothing is absorbed between the two.", "The transition across r²SCAN's least direct gap, at the zone-boundary point k = (0.5, 0.5, −0.5), is forbidden or nearly so: its Kane energy 2|p|²/m is under 0.01 eV. No transition at that point up to 3.0 eV higher has a mean Kane energy of 1 eV.", "The polarisations' onsets lie close together: their spread, from where one reaches 1 per μm to where all do, is 0.04 eV.", "Up to 10 eV, the mean ε₂, smoothed by 0.1 eV, has peaks of 13 at 3.8 eV, 3.9 at 5.2 eV, 2.9 at 7.8 eV and 3.9 at 9.1 eV.", "Sunlight (AM1.5G) offers 2.6 mA/cm² above the band gap of 2.88 eV, of which a film 500 nm thick on a mirror, with no reflection at its front, absorbs 1.4. With only the radiative loss of a perfect absorber with that gap, a film's efficiency would be 3.2%."]}, "run_times": {"this_property": ["HSE06 single point with band energies (12 atoms, 60 k-points, bands at 5 k-points): 20 s on 16 vCPUs (AMD EPYC).", "r²SCAN single point with independent-particle optics (12 atoms, 100 k-points, 94 bands, k·p interpolation between the k-points): 37 s on 4 vCPUs (AMD EPYC).", "r²SCAN single point with independent-particle optics (12 atoms, 100 k-points, 1 k-point for the optics, 24 empty bands): 14 s on 4 vCPUs (AMD EPYC).", "Together these used 8.7 vCPU-minutes."]}}